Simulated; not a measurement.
{"formula": "Ba2Fe2Ti4O13", "space_group": "C2/m", "property": "refractive index and optical absorption", "method": {"name": "r²SCAN+U by independent particles, moved to HSE06's gap, without excitons, local fields, phonons or spin–orbit coupling", "program": "dft", "known_error": "We have no test on magnets, and in our tests on 54 other crystals with direct gaps over 1.2 eV, it missed the refractive index measured below the gap by 3% on average."}, "notes": ["In a magnet one shift for all transitions is crude, and those within an ion's own shell, which colour many such crystals, are missing.", "The onsets share the error of HSE06's gap. In our tests on 44 magnetic insulators of 3d metals, HSE06 missed the measured gap, mostly an edge of absorption, by 0.7 eV on average, and was usually too wide.", "The remaining notes are on the crystal's structure and ground state.", "In our tests on oxides, the gap in r²SCAN with a U missed measured ones by 0.5 eV on average, and was about as often too wide as too narrow.", "r²SCAN+U can choose the wrong magnetic order, or give one to a crystal that really has none."], "structure": {"cell": {"a": 15.257, "b": 3.893, "c": 9.161, "beta": 98.69}, "sites": [["Ba", "4i", 0.4499, 0, 0.2314], ["Fe", "4i", 0.2408, 0, 0.7673], ["Ti", "4i", 0.1212, 0, 0.0898], ["Ti", "4i", 0.168, 0, 0.4378], ["O", "2a", 0, 0, 0], ["O", "4i", 0.0708, 0, 0.299], ["O", "4i", 0.1286, 0, 0.6148], ["O", "4i", 0.1642, 0, 0.9151], ["O", "4i", 0.2354, 0, 0.2404], ["O", "4i", 0.2992, 0, 0.569], ["O", "4i", 0.3683, 0, 0.8874]], "relaxed_in": "r²SCAN+U (U = 2.5 eV on Fe and 1.4 eV on Ti)", "starting_structure": "a calculated one from the Alexandria database"}, "values": {"refractive_index_at_long_wavelengths": 2.14, "electronic_permittivity": 4.6, "refractive_index_at_589_nm": 2.22, "refractive_index_at_589_nm_by_polarisation": {"along a": 2.17, "along b": 2.22, "perpendicular to the ab plane": 2.27}, "birefringence_at_long_wavelengths": 0.085, "birefringence_at_589_nm": 0.094, "abbe_number": 20, "onset_of_direct_absorption_at_1_per_μm_eV": 3.88, "onset_above_band_gap_eV": 0.05, "onset_of_direct_absorption_at_10_per_μm_eV": 4.11, "direct_absorption_at_589_nm_per_μm": 0, "efficiency_of_an_ideal_solar_cell_0.5_μm_thick_by_direct_absorption_percent": 0.1}, "ground_state": {"method": "r²SCAN+U", "program": "dft", "energy_above_hull_meV_per_atom": 7, "magnetic_order": "antiferromagnetic"}, "notes_on_the_results": {"notes": ["Every transition is moved up by 0.99 eV, which makes the least direct gap 3.85 eV, as in HSE06. That is also its band gap, to within 0.02 eV.", "The transition across r²SCAN+U's least direct gap is forbidden or nearly so: its Kane energy 2|p|²/m is under 0.01 eV. The first transition at that point whose mean Kane energy is 1 eV or more lies 1.45 eV higher.", "Some polarisation reaches 1 per μm at 3.87 eV, and at 3.97 eV all of them do, a spread of 0.10 eV. The first polarisation lies at 14° from b and the last at 35° from c, 89° apart.", "Up to 11 eV, the mean ε₂, smoothed, has peaks of 6.3 at 5.5 eV and 5.2 at 8.5 eV."]}, "run_times": {"this_property": ["HSE06 single point with band energies (42 atoms, 18 k-points, bands at 9 k-points, spin-polarised): 95 s on 32 vCPUs (AMD EPYC).", "r²SCAN+U single point with independent-particle optics, 2 runs (42 atoms, 72 k-points, spin-polarised): 2.0 min (1 k-point for the optics, 144 empty bands) and 99 min (199 empty bands) on 16 vCPUs (AMD EPYC).", "Together these used 28 vCPU-hours."]}}